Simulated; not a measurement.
{"formula": "BaZnPF", "space_group": "P4/nmm", "property": "orbital make-up of the electronic states", "method": {"name": "r²SCAN, with Löwdin's projections of the states", "program": "our DFT code", "known_error": "In our tests on 61 crystals, our DFT code and VASP agreed within 0.05 eV on a centre and 1 point on a share nine times in ten, but another choice of orbitals often changes a share by 10 to 60% of itself, and typically moves a centre by 0.1 eV, or by 0.3 for an early metal's d and 0.7 for a metal's p."}, "notes": ["Our DFT code projects the states on free atoms' orbitals, made orthogonal by Löwdin's method, and our own script averages over energy, so counts and shares are approximate.", "A shell's centre is the mean energy of the middle 80% of its filled states, over all its element's atoms, and its marks are the means around their 10% and 90% points. Its count includes its share of the bonds, so a formally empty shell has one too.", "What a shell has below the lowest energy that is counted, as in the 2s bands of N, O and F, is left out, so its count can be short.", "In our tests against measurement (in arXiv:1505.05245 and arXiv:2007.11150), r²SCAN put the d states of Zn and Cd 1.6 to 3.2 eV too high.", "Energies are from the valence-band top, and states are counted down to −12 eV, or −17 for Ba 5p and Zn 3d. A shell may have gaps between its marks, so its centre is a mean and needn't be a level. Weight in a distant band can pull a mark far out, and the centre too.", "The shares of the highest filled and the lowest empty state are means over any states that are degenerate with them. Those within 0.3 eV can differ, since a flatter band nearby can outweigh that state.", "The empty d shell of Ba is projected on for the shares, and not for the counts.", "The d shell of Ba is wide enough to take in part of the neighbours' states, so its weight in the filled states can be too high.", "These states are calculated without spin–orbit coupling, which would split Ba 5p."], "caution": "Some of these results are doubtful; see the notes after them.", "structure": {"origin_choice": 2, "cell": {"a": 4.142, "c": 9.497}, "sites": [["Ba", "2c", 0.25, 0.25, 0.3312], ["Zn", "2a", 0.75, 0.25, 0], ["P", "2c", 0.25, 0.25, 0.8532], ["F", "2b", 0.75, 0.25, 0.5]], "relaxed_in": "r²SCAN", "starting_structure": "a measured one from the Crystallography Open Database"}, "values": {"filled_shells": {"Ba 5p": {"electrons_per_atom": 5.9, "centre_eV": -12.88, "lower_mark_eV": -13.2, "upper_mark_eV": -11.6}, "Zn 3d": {"electrons_per_atom": 10.0, "centre_eV": -7.03, "lower_mark_eV": -7.3, "upper_mark_eV": -6.7}, "P 3p": {"electrons_per_atom": 4.8, "centre_eV": -2.19, "lower_mark_eV": -5.1, "upper_mark_eV": -0.6}, "F 2p": {"electrons_per_atom": 5.7, "centre_eV": -5.39, "lower_mark_eV": -5.8, "upper_mark_eV": -4.9}}, "shares_within_0.3_eV_of_the_valence_band_top_percent": {"P 3p": 85, "Ba 5d": 6, "Zn 3d": 5, "F 2p": 1, "the rest": 4}, "shares_within_0.3_eV_of_the_conduction_band_bottom_percent": {"Ba 5d": 21, "P 3p": 3, "Zn 3d": 1, "F 2p": 1, "the rest": 75}, "shares_of_the_highest_filled_state_percent": {"P 3p": 87, "Ba 5d": 6, "Zn 3d": 5, "F 2p": 1, "the rest": 2}, "shares_of_the_lowest_empty_state_percent": {"Ba 5d": 23, "Zn 3d": 1, "the rest": 76}}, "ground_state": {"method": "r²SCAN", "program": "our DFT code", "energy_above_hull_meV_per_atom": 0, "magnetic_order": "none"}, "notes_on_the_results": {"notes": ["The highest energy at which Ba 5p holds most of the states is −12.51 eV, and the next band begins 1.25 eV above that.", "The rest of the states lies in shells that aren't named, such as most elements' outer s, or in no orbital, as between the atoms. At the conduction-band bottom it is so large that the named shells are a poor description. Most metals' empty p shells aren't projected on, so their neighbours' counts and shares take in part of that weight.", "The remaining notes are on the crystal's structure and ground state.", "At its size, the gap in r²SCAN is typically 20 to 40% too narrow, by our tests, and can be under half the real one."]}, "run_times": {"this_property": ["Our DFT code, r²SCAN single point with density of states, 2 runs (8 atoms, 147 k-points, 1,176-point k-mesh for the density of states): 5 to 9 s each on 16 vCPUs (AMD EPYC).", "Of these, the runs added for the analysis of the shells used 2.4 vCPU-minutes.", "Of these, the runs added for the analysis of the band edges used 80 vCPU-seconds."]}}